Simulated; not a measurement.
{"formula": "Ba6Sn2N", "space_group": "P2_1/c", "property": "electric field gradients and quadrupole couplings", "method": {"name": "r²SCAN", "program": "dft", "known_error": "In our tests on 74 crystals, none a known magnet or with a U, 83 quadrupole couplings lay typically 10% from the measured ones, but small ones can be far off, and in four salts with nearly degenerate d orbitals Fe's Mössbauer splittings were mostly 1.6 to 3 times too large."}, "notes": ["The gradients are for atoms at rest. Vzz is the tensor's principal value of largest size. A coupling is the size of eQVzz/h, for the isotope's tabulated quadrupole moment Q (Stone, IAEA, INDC(NDS)-0833, 2021). A site's number counts its element's sites in the structure's order.", "Spin–orbit coupling is left out, which can move the gradients at and beside Sn. In our tests it moved some heavy elements' by next to nothing, and Bi's in Bi₂Se₃ by over half.", "The gradients are those of the magnetic state, whose order, uneven filling of the orbitals or slight distortion can give a site a gradient or an asymmetry that the structure's symmetry forbids. Where it makes a site's atoms differ, the largest is given. An NQR line leaves out the hyperfine field of that order, which would split it.", "The remaining notes are on the crystal's structure and ground state.", "r²SCAN can choose the wrong magnetic order, or give one to a crystal that really has none."], "caution": "Some of these results are doubtful; see the notes after them.", "structure": {"cell": {"a": 7.964, "b": 7.929, "c": 13.79, "beta": 125.28}, "sites": [["Ba", "4e", 0.1751, 0.0053, 0.2371], ["Ba", "4e", 0.2401, 0.7339, 0.031], ["Ba", "4e", 0.2973, 0.211, 0.0332], ["Sn", "4e", 0.2554, 0.023, 0.7496], ["N", "2a", 0, 0, 0]], "relaxed_in": "r²SCAN", "starting_structure": "a calculated one from the Alexandria database"}, "values": {"sites": {"Ba1": {"Vzz_1e21_V_per_m2": -6.45, "asymmetry": 0.69, "isotope": "137Ba", "quadrupole_coupling_size_MHz": 36.8, "highest_NQR_line_MHz": 19.8}, "Ba2": {"Vzz_1e21_V_per_m2": -6.62, "asymmetry": 0.89, "isotope": "137Ba", "quadrupole_coupling_size_MHz": 37.8, "highest_NQR_line_MHz": 21.2}, "Ba3": {"Vzz_1e21_V_per_m2": -5.99, "asymmetry": 0.96, "isotope": "137Ba", "quadrupole_coupling_size_MHz": 34.2, "highest_NQR_line_MHz": 19.6}, "Sn": {"Vzz_1e21_V_per_m2": -3.48, "asymmetry": 0.95}, "N": {"Vzz_1e21_V_per_m2": -0.096, "asymmetry": 0.76, "Vzz_axis": "at 52° to its shortest bond (to Ba)", "isotope": "14N", "quadrupole_coupling_size_MHz": 0.048, "highest_NQR_line_MHz": 0.045}}}, "ground_state": {"method": "r²SCAN", "program": "dft", "energy_above_hull_meV_per_atom": 0, "magnetic_order": "ferromagnetic", "kind_of_order_is_decided_in_this_method": false}, "notes_on_the_results": {"notes": ["By Löwdin's projections, N's p orbital along the axis of Vzz holds 1.39 electrons, and the two across it 1.38 each on average. These counts move charge from anions to cations, so they compare only between sites with like neighbours, and to about 0.03 electron. In our tests an imbalance of under 0.2 electron followed the gradient poorly.", "Where the asymmetry is near 1, Vzz's sign and axis say little.", "The remaining notes are on the crystal's structure and ground state.", "The magnetic order is undecided, since a rougher run with opposed spins, which are slight within the atomic spheres, ended near or below parallel spins and wasn't followed up.", "In r²SCAN, a gap as narrow as this crystal's is often half the real one, or less."]}, "run_times": {"this_property": ["r²SCAN single point with electric field gradients (18 atoms, 60 k-points, spin-polarised): 45 s on 16 vCPUs (AMD EPYC).", "r²SCAN single point (18 atoms, 60 k-points, spin-polarised): 66 s on 16 vCPUs (AMD EPYC).", "Together these used 30 vCPU-minutes."]}}